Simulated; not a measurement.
{"film": "amorphous In–Ga–Zn oxide (In:Ga:Zn = 1:3:6)", "defect": "two H in an oxygen vacancy", "method": "Plane-wave PAW DFT in VASP 6.6.1, with the potentials In_d, Ga_d_GW, Zn, O and H, at 450 eV, in a periodic amorphous cell of about 72 metal atoms, made self-consistent at the one k-point (¼, ¼, ¼). Each run begins with a rough one in PBEsol, which in a charged cell gives a BRMIX warning, as it starts from neutral atoms. Every run is a single point at a structure that r²SCAN relaxed in our DFT code, in a cell that a learned potential had quenched. A defect's structure is a minimum from a search about one site. It needn't be the lowest there, nor its charge the stable one. The cell has one defect for about 100 O, and a uniform background cancels any charge. Its O are matched to the perfect film's by the least movement, which also names any vacant site, and a distance from the defect is from the nearest of that site and its H. r²SCAN and LAK are meta-GGAs, and HSE06 is a screened hybrid. A shift is a core electron's binding energy, as XPS sees it, less its element's mean in the perfect cell. An initial-state shift has no hole, and is that of the depth of r²SCAN's 1s level, for the metals too. A shift with the hole comes from the cost in total energy of taking an electron from one atom's O 1s, In 3d, Ga 2p or Zn 2p shell and out of the cell, while the valence electrons relax, without spin, and the atoms and the other core electrons are held. That cost less the 1s level's depth is set against its mean over eight O, or two atoms of that metal, drawn at random from the perfect cell, and the difference is added to the initial-state shift. A defect's cell is aligned with the perfect one on the levels of the half of the atoms that lie furthest from the defect. The atoms described are any hydroxyl's O, the nearest metal to any H on metal and, where electrons are trapped, the nearby metal or pair of metals whose spheres gain most s electrons in r²SCAN. Beside an H, those must also match the metals that hold the electrons in our DFT code. If that leaves no O or no metal, the most changed one is added, which is that within 4 Å whose 1s level the defect moves most, up or down. In, Ga and Zn count as bonded to O within 2.65, 2.35 and 2.5 Å, and to H within 2.45, 2.2 and 2.25, and H to O within 1.3. Sites with no such form, which can be most of them, give no value. Two sites that lead to one form count once, and a quantity is over those that have it in all its methods.", "film's_making": "The film is modelled by 8 cubic, periodic and stoichiometric cells of 154 atoms, with no surface and no hydrogen of their own. A learned potential cooled each from a melt, at 10 K/ps from 1,900 to 700 K, at no pressure. r²SCAN relaxed the cells to zero pressure, though a cube keeps a shear stress of about 1 GPa, and aged them: it put a vacancy (neutral, and +2) or a proton at each O, or a hydride beside each metal atom, relaxed, undid that and relaxed again, and kept any form that was over 0.04 eV lower with no O–O or metal–metal bond. A wider search can still find lower ones. A sputtered or ALD film isn't made so, and its structure may differ.", "known_errors": "An initial-state shift can have the wrong sign beside a defect: in our first 450 or so defects, r²SCAN's hole added 0.4 to 1.0 eV at a hydroxyl, and took 0.3 to 1.0 eV from a metal with trapped electrons, 0.2 ± 0.1 from a hydride's metal and 0.1 ± 0.2 from an O beside a vacancy. Beside a charged defect that was alone, with no free carriers, the shifts would be roughly 0.2 eV higher for each positive charge and lower for each negative one, which can be 100% of them, and that isn't added. The few drawn atoms leave the zero of the shifts with a hole unsure by about 0.04 eV, or 8% of a shift of 0.5 eV. In five defects' cells, a cutoff of 600 eV or four k-points moved r²SCAN's shifts by at most 0.01 eV, or 2% of their mean size. Between gases, such shifts were within about 5% of those of PySCF with all electrons, though each metal had only two or three gases. No larger cell was tried, and no second code has repeated a film.", "lab_check": "Against hydroxyls' measured O 1s shifts in eight crystalline hydroxides and oxyhydroxides, r²SCAN's were 14% (0.16 eV) off on average, mostly too small, which passes our bar of 25%. LAK's and HSE06's were 12% off. In amorphous InGaZnO₄, ZnGa₂O₄ and ZnAl₂O₄, seven separations of O 1s from a metal's line, less the same in that metal's own oxide, were 92% (0.23 eV) off in r²SCAN, which misses that bar, though the sources themselves scatter by 0.1 to 0.3 eV. The shifts of metal–metal bonds in GaSe and InSe had the right sign and were 33% too small, but are too few for a test. No shift at a vacancy or a hydride was checked.", "summary_of": "XPS shifts", "density_g/cm³": 5.44, "cells": 8, "the Ga 2p shift of the nearest metal to an H on metal at charge +2, with the hole, in eV": {"values": 6, "how_many_of_those_are_of_a_form_that": {"relaxes to another structure in HSE06": 1, "leaves a lasting rearrangement of the film": 1}, "mean": {"r²SCAN": 0.4, "LAK": 0.41, "HSE06": 0.43}, "standard_deviation": {"r²SCAN": 0.21, "LAK": 0.21, "HSE06": 0.23}, "least": {"r²SCAN": 0.13, "LAK": 0.13, "HSE06": 0.1}, "most": {"r²SCAN": 0.67, "LAK": 0.65, "HSE06": 0.73}}, "the Ga 2p shift of the nearest metal to an H on metal at charge 0, with the hole, in eV": {"values": 7, "how_many_of_those_are_of_a_form_that": {"leaves a lasting rearrangement of the film": 1}, "mean": {"r²SCAN": 0.15, "LAK": 0.14, "HSE06": 0.16}, "standard_deviation": {"r²SCAN": 0.26, "LAK": 0.27, "HSE06": 0.28}, "least": {"r²SCAN": -0.25, "LAK": -0.25, "HSE06": -0.29}, "most": {"r²SCAN": 0.51, "LAK": 0.55, "HSE06": 0.52}}, "the O 1s shift of a hydroxyl's O at charge +2, with the hole, in eV": {"values": 8, "how_many_of_those_are_of_a_form_that": {"relaxes to another structure in HSE06": 1, "leaves a lasting rearrangement of the film": 1}, "mean": {"r²SCAN": 1.54, "LAK": 1.67, "HSE06": 1.58}, "standard_deviation": {"r²SCAN": 0.43, "LAK": 0.42, "HSE06": 0.44}, "least": {"r²SCAN": 1.0, "LAK": 1.14, "HSE06": 1.0}, "most": {"r²SCAN": 2.09, "LAK": 2.22, "HSE06": 2.12}}, "the O 1s shift of the most changed O within 4 Å at charge 0, with the hole, in eV": {"values": 8, "how_many_of_those_are_of_a_form_that": {"leaves a lasting rearrangement of the film": 1}, "mean": {"r²SCAN": 0.13, "LAK": 0.13, "HSE06": 0.13}, "standard_deviation": {"r²SCAN": 0.42, "LAK": 0.44, "HSE06": 0.45}, "least": {"r²SCAN": -0.58, "LAK": -0.62, "HSE06": -0.62}, "most": {"r²SCAN": 0.64, "LAK": 0.65, "HSE06": 0.67}}, "the Zn 2p shift of the nearest metal to an H on metal at charge 0, with the hole, in eV": {"values": 7, "mean": {"r²SCAN": 0.46, "LAK": 0.44, "HSE06": 0.44}, "standard_deviation": {"r²SCAN": 0.28, "LAK": 0.31, "HSE06": 0.29}, "least": {"r²SCAN": 0.16, "LAK": 0.12, "HSE06": 0.13}, "most": {"r²SCAN": 0.87, "LAK": 0.88, "HSE06": 0.88}}, "the change from the perfect film in the mean initial-state shift of the O other than a hydroxyl's within 4 Å of the defect at charge +2, in eV": {"values": 8, "how_many_of_those_are_of_a_form_that": {"relaxes to another structure in HSE06": 1, "leaves a lasting rearrangement of the film": 1}, "mean": {"r²SCAN": 0.19}, "standard_deviation": {"r²SCAN": 0.03}, "least": {"r²SCAN": 0.15}, "most": {"r²SCAN": 0.23}}, "the change from the perfect film in the mean initial-state shift of the O within 4 Å of the defect at charge 0, in eV": {"values": 8, "how_many_of_those_are_of_a_form_that": {"leaves a lasting rearrangement of the film": 1}, "mean": {"r²SCAN": 0.0}, "standard_deviation": {"r²SCAN": 0.05}, "least": {"r²SCAN": -0.07}, "most": {"r²SCAN": 0.08}}, "the change from the perfect film in the number of the cell's O other than a hydroxyl's with an initial-state shift of over +0.8 eV at charge +2": {"values": 8, "how_many_of_those_are_of_a_form_that": {"relaxes to another structure in HSE06": 1, "leaves a lasting rearrangement of the film": 1}, "mean": {"r²SCAN": 0.88}, "standard_deviation": {"r²SCAN": 1.25}, "least": {"r²SCAN": -1.0}, "most": {"r²SCAN": 3.0}}, "the change from the perfect film in the number of the cell's O with an initial-state shift of over +0.8 eV at charge 0": {"values": 8, "how_many_of_those_are_of_a_form_that": {"leaves a lasting rearrangement of the film": 1}, "mean": {"r²SCAN": 0.12}, "standard_deviation": {"r²SCAN": 0.64}, "least": {"r²SCAN": -1.0}, "most": {"r²SCAN": 1.0}}}